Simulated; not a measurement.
{"material": "β-Al₁.₅Ga₀.₅O₃/β-Al₁.₅In₀.₂₅Ga₀.₂₅O₃ on β-Al₁.₅In₀.₂₅Ga₀.₂₅O₃(001)", "family": "junctions of β-Ga₂O₃'s alloys", "design": {"substrate": "beta-Al1.5In0.25Ga0.25O3", "face": "001", "first": "beta-Al1.5Ga0.5O3", "second": "beta-Al1.5In0.25Ga0.25O3"}, "junction": "β-Al₁.₅Ga₀.₅O₃/β-Al₁.₅In₀.₂₅Ga₀.₂₅O₃ on β-Al₁.₅In₀.₂₅Ga₀.₂₅O₃(001)", "structure": "β-gallia", "substrate": "β-Al₁.₅In₀.₂₅Ga₀.₂₅O₃", "face": "(001)", "method": {"program": "dft", "version": "0.2.0 for most permittivities and relaxations of superlattices", "settings": "PAW at 520 eV. Each layer is relaxed in r²SCAN as a strained bulk crystal. Its band edges are those of a dielectric-dependent hybrid, which is PBE0 with its share of exact exchange set once to the inverse of the layer's electronic permittivity in r²SCAN. r²SCAN adds the shifts from a finer k-mesh and from spin–orbit coupling. The potentials at the atoms of an r²SCAN superlattice line up the two layers, whose middles are held while the interfaces relax, and the barriers are the mean of its two interfaces'."}, "check_against_measurements": {"summary": "The barrier for electrons was compared with 10 measured junctions of β-(Al,Ga)₂O₃ on β-Ga₂O₃ (Bhuiyan et al., 2020, 2021 and 2023; Wakabayashi et al., 2018), each a valence offset from photoemission plus measured gaps, with up to 52% Al, which was rounded to eighths. Its mean error was 0.07 eV in a value and 0.12 eV in a change between two junctions, but nine of the ten come from one laboratory and are uncertain by 0.15 to 0.2 eV, and four are on (100), which isn't offered here since its calculated value depends by up to 0.2 eV on where the alloy's cell is cut. The barrier for holes, on which the type of alignment rests, failed its check, and the face's effect, alloys with In or more Al, other substrates and the gaps are unchecked.", "properties": {"barrier for electrons": {"bar": "met", "least_change_taken_as_resolved": "0.2 eV"}}, "failed": {"barrier for holes": "an error in a change of 0.133 eV, against a bar of 0.06 and 0.125 for predicting no change"}}, "warnings": "An alloy is one small ordered cell, the interfaces are undoped, and the atoms don't vibrate. Whether a layer could be grown, or would relax its strain, separate or take another structure, is untested.", "definitions": "The barrier for electrons is the second layer's conduction edge less the first's, and that for holes is the first's valence edge less the second's. Of the four methods, the last is the result, and the only one that the check against measurements speaks of. The substrate only sets the lattice in the plane. Strain is positive under tension, against a lattice that in an alloy is interpolated linearly between calculated ones.", "barriers_from_the_first_layer_into_the_second_eV": {"r²SCAN": {"electrons": -0.402, "holes": 0.006}, "HSE06": {"electrons": -0.424, "holes": -0.012}, "dielectric-dependent hybrid": {"electrons": -0.447, "holes": -0.041}, "that hybrid with spin–orbit coupling": {"electrons": -0.447, "holes": -0.041}}, "calculated_alignment": "between straddling and staggered, as one barrier is under 0.1 eV", "layers": [{"material": "β-Al₁.₅Ga₀.₅O₃", "is_an_ordered_model_of_an_alloy": true, "strains_along_the_cell_vectors_in_the_plane_percent": [1.53, 1.6], "principal_strains_in_the_plane_percent": [1.53, 1.6], "strain_along_the_growth_percent": -0.89, "mean_bonds_A": {"Al–O": 1.944, "Al–O in tetrahedra": 1.78, "Ga–O in tetrahedra": 1.847}, "electronic_permittivity_r2scan": 3.17, "share_of_exact_exchange": 0.315, "orbitals_of_the_edges_r2scan": {"valence": {"O 2p": 0.98, "Al 3p": 0.01}, "conduction": {"O 2s": 0.299, "O 2p": 0.083, "Al 3s": 0.266, "Al 3p": 0.015, "Ga 4s": 0.335}}, "gap_eV": {"r²SCAN": 4.27, "HSE06": 5.398, "dielectric-dependent hybrid": 6.828, "that hybrid with spin–orbit coupling": 6.828}, "structure_before_relaxing_A": {"symbols": ["O", "O", "O", "O", "O", "O", "O", "O", "O", "O", "O", "O", "Al", "Al", "Al", "Al", "Al", "Ga", "Al", "Ga"], "cell": [[12.101, 0.0, 0.0], [0.0, 2.989, 0.0], [-1.357233, 0.0, 5.44802]], "positions": [[1.847369, 0.0, 0.599282], [7.897869, 1.4945, 0.599282], [5.653287, 0.0, 1.400141], [11.703787, 1.4945, 1.400141], [9.414416, 0.0, 2.380785], [3.363916, 1.4945, 2.380785], [1.329351, 0.0, 3.067235], [7.379851, 1.4945, 3.067235], [5.09048, 0.0, 4.047879], [-0.96002, 1.4945, 4.047879], [8.896398, 0.0, 4.848738], [2.845898, 1.4945, 4.848738], [7.560489, 0.0, 1.710678], [1.509989, 1.4945, 1.710678], [3.183278, 0.0, 3.737342], [9.233778, 1.4945, 3.737342], [10.733677, 0.0, 1.116844], [4.683177, 1.4945, 1.116844], [0.01009, 0.0, 4.331176], [6.06059, 1.4945, 4.331176]]}, "structure_after_relaxing_A": {"symbols": ["O", "O", "O", "O", "O", "O", "O", "O", "O", "O", "O", "O", "Al", "Al", "Al", "Al", "Al", "Ga", "Al", "Ga"], "cell": [[12.101, 0.0, 0.0], [0.0, 2.989, 0.0], [-1.400587, 0.0, 5.449822]], "positions": [[1.721471, -0.0, 0.593032], [7.875943, 1.4945, 0.625401], [5.726847, 0.0, 1.434342], [11.671689, 1.4945, 1.407219], [9.425537, 0.0, 2.353616], [3.267968, 1.4945, 2.363475], [1.274875, -0.0, 3.096207], [7.432445, 1.4945, 3.086347], [4.973566, -0.0, 4.01548], [-0.971276, 1.4945, 4.042603], [8.978942, 0.0, 4.85679], [2.82447, 1.4945, 4.824422], [7.584473, 0.0, 1.735547], [1.432135, 1.4945, 1.71021], [3.115939, -0.0, 3.714276], [9.268278, 1.4945, 3.739612], [10.755281, 0.0, 1.127053], [4.691261, 1.4945, 1.139885], [-0.054868, -0.0, 4.32277], [6.009152, 1.4945, 4.309937]]}}, {"material": "β-Al₁.₅In₀.₂₅Ga₀.₂₅O₃", "is_an_ordered_model_of_an_alloy": true, "strains_along_the_cell_vectors_in_the_plane_percent": [0.0, 0.0], "principal_strains_in_the_plane_percent": [0.0, 0.0], "strain_along_the_growth_percent": 0.29, "mean_bonds_A": {"In–O": 2.129, "Al–O": 1.949, "Al–O in tetrahedra": 1.779, "Ga–O in tetrahedra": 1.825}, "electronic_permittivity_r2scan": 3.21, "share_of_exact_exchange": 0.312, "orbitals_of_the_edges_r2scan": {"valence": {"O 2p": 0.978, "Al 3p": 0.013}, "conduction": {"O 2s": 0.276, "O 2p": 0.119, "In 5s": 0.22, "Al 3s": 0.196, "Al 3p": 0.02, "Ga 4s": 0.158, "Ga 4p": 0.006}}, "gap_eV": {"r²SCAN": 3.873, "HSE06": 4.961, "dielectric-dependent hybrid": 6.34, "that hybrid with spin–orbit coupling": 6.341}, "structure_before_relaxing_A": {"symbols": ["O", "O", "O", "O", "O", "O", "O", "O", "O", "O", "O", "O", "In", "Al", "Al", "Al", "Al", "Al", "Al", "Ga"], "cell": [[12.101, 0.0, 0.0], [0.0, 2.989, 0.0], [-1.335365, 0.0, 5.560914]], "positions": [[1.849775, 0.0, 0.611701], [7.900275, 1.4945, 0.611701], [5.658907, 0.0, 1.429155], [11.709407, 1.4945, 1.429155], [9.423972, 0.0, 2.430119], [3.373472, 1.4945, 2.430119], [1.341662, 0.0, 3.130794], [7.392162, 1.4945, 3.130794], [5.106728, 0.0, 4.131759], [-0.943772, 1.4945, 4.131759], [8.91586, 0.0, 4.949213], [2.86536, 1.4945, 4.949213], [7.567355, 0.0, 1.746127], [1.516855, 1.4945, 1.746127], [3.198279, 0.0, 3.814787], [9.248779, 1.4945, 3.814787], [10.73816, 0.0, 1.139987], [4.68766, 1.4945, 1.139987], [0.027475, 0.0, 4.420926], [6.077975, 1.4945, 4.420926]]}, "structure_after_relaxing_A": {"symbols": ["O", "O", "O", "O", "O", "O", "O", "O", "O", "O", "O", "O", "In", "Al", "Al", "Al", "Al", "Al", "Al", "Ga"], "cell": [[12.101, 0.0, 0.0], [0.0, 2.989, 0.0], [-1.314261, 0.0, 5.577168]], "positions": [[1.792854, -0.0, 0.624003], [7.976914, 1.4945, 0.45663], [5.424506, -0.0, 1.309339], [11.752637, 1.4945, 1.470615], [9.622158, -0.0, 2.54175], [3.289901, 1.4945, 2.373172], [1.326053, 0.0, 3.155406], [7.511254, 1.4945, 3.326139], [4.991334, 0.0, 4.024933], [-0.821922, 1.4945, 4.210424], [9.1577, 0.0, 5.055268], [2.860533, 1.4945, 4.886291], [7.533451, -0.0, 1.794691], [1.474768, 1.4945, 1.765177], [3.13531, 0.0, 3.745907], [9.426381, 1.4945, 3.930746], [10.841709, -0.0, 1.210328], [4.51138, 1.4945, 1.043922], [0.07608, -0.0, 4.471648], [5.984391, 1.4945, 4.375289]]}}], "superlattice": {"thicknesses_A": {"β-Al₁.₅Ga₀.₅O₃": 13.6, "β-Al₁.₅In₀.₂₅Ga₀.₂₅O₃": 13.9}, "atoms_held": [1, 4, 7, 10, 13, 16, 19, 21, 23, 25, 26, 28, 31, 34, 37, 39, 41, 44, 46, 48, 51, 53, 54, 56, 58, 60, 63, 66, 69, 72, 75, 78, 80, 82, 85, 88, 91, 93, 95, 98], "structure_before_relaxing_A": {"symbols": ["O", "O", "O", "O", "O", "O", "O", "O", "O", "O", "O", "O", "O", "O", "O", "O", "O", "O", "O", "O", "O", "O", "O", "O", "O", "O", "O", "O", "O", "O", "Al", "Al", "Al", "Al", "Al", "Al", "Al", "Al", "Al", "Al", "Al", "Al", "Al", "Ga", "Ga", "Ga", "Al", "Al", "Ga", "Ga", "O", "O", "O", "O", "O", "O", "O", "O", "O", "O", "O", "O", "O", "O", "O", "O", "O", "O", "O", "O", "O", "O", "O", "O", "O", "O", "O", "O", "O", "O", "In", "In", "Al", "Al", "Al", "Al", "Al", "Al", "Al", "Al", "Al", "Al", "Al", "Al", "Al", "Al", "Al", "Ga", "Ga", "Ga"], "cell": [[12.101, 0.0, 0.0], [0.0, 2.989, 0.0], [5.31388, 0.0, 27.567475]], "positions": [[1.721471, 0.0, 0.593032], [12.421884, 0.0, 6.042854], [11.021297, 0.0, 11.492676], [7.875943, 1.4945, 0.625401], [6.475356, 1.4945, 6.075223], [5.074769, 1.4945, 11.525045], [5.726847, 0.0, 1.434342], [4.32626, 0.0, 6.884164], [2.925673, 0.0, 12.333986], [11.671689, 1.4945, 1.407219], [10.271102, 1.4945, 6.857041], [8.870515, 1.4945, 12.306863], [9.425537, 0.0, 2.353616], [8.02495, 0.0, 7.803438], [6.624363, 0.0, 13.25326], [3.267968, 1.4945, 2.363475], [1.867381, 1.4945, 7.813297], [12.567794, 1.4945, 13.263119], [1.274875, 0.0, 3.096207], [11.975288, 0.0, 8.546029], [7.432445, 1.4945, 3.086347], [6.031858, 1.4945, 8.536169], [4.973566, 0.0, 4.01548], [3.572979, 0.0, 9.465302], [11.129724, 1.4945, 4.042603], [9.729137, 1.4945, 9.492425], [8.978942, 0.0, 4.85679], [7.578355, 0.0, 10.306612], [2.82447, 1.4945, 4.824422], [13.524883, 1.4945, 10.274244], [7.584473, 0.0, 1.735547], [6.183886, 0.0, 7.185369], [4.783299, 0.0, 12.635191], [1.432135, 1.4945, 1.71021], [12.132548, 1.4945, 7.160032], [10.731961, 1.4945, 12.609854], [3.115939, 0.0, 3.714276], [13.816352, 0.0, 9.164098], [9.268278, 1.4945, 3.739612], [7.867691, 1.4945, 9.189434], [10.755281, 0.0, 1.127053], [9.354694, 0.0, 6.576875], [7.954107, 0.0, 12.026697], [4.691261, 1.4945, 1.139885], [3.290674, 1.4945, 6.589707], [13.991087, 1.4945, 12.039529], [12.046132, 0.0, 4.32277], [10.645545, 0.0, 9.772592], [6.009152, 1.4945, 4.309937], [4.608565, 1.4945, 9.759759], [9.735256, 0.0, 17.037142], [8.420995, 0.0, 22.61431], [3.818316, 1.4945, 16.869769], [14.605055, 1.4945, 22.446937], [13.366908, 0.0, 17.722478], [12.052647, 0.0, 23.299646], [7.594039, 1.4945, 17.883754], [6.279778, 1.4945, 23.460922], [5.46356, 0.0, 18.954889], [16.250299, 0.0, 24.532057], [11.232303, 1.4945, 18.786311], [9.918042, 1.4945, 24.363479], [10.582716, 0.0, 13.991377], [9.268455, 0.0, 19.568545], [7.954194, 0.0, 25.145713], [4.666917, 1.4945, 14.16211], [15.453656, 1.4945, 19.739278], [14.139395, 1.4945, 25.316446], [14.247997, 0.0, 14.860904], [12.933736, 0.0, 20.438072], [11.619475, 0.0, 26.01524], [8.434741, 1.4945, 15.046395], [7.12048, 1.4945, 20.623563], [5.806219, 1.4945, 26.200731], [6.313363, 0.0, 15.891239], [4.999102, 0.0, 21.468407], [15.785841, 0.0, 27.045575], [12.117196, 1.4945, 15.722262], [10.802935, 1.4945, 21.29943], [9.488674, 1.4945, 26.876598], [15.475853, 0.0, 18.20783], [14.161592, 0.0, 23.784998], [9.41717, 1.4945, 18.178316], [8.102909, 1.4945, 23.755484], [12.391973, 0.0, 14.581878], [11.077712, 0.0, 20.159046], [9.763451, 0.0, 25.736214], [6.582044, 1.4945, 14.766717], [5.267783, 1.4945, 20.343885], [16.054522, 1.4945, 25.921053], [6.683111, 0.0, 17.623467], [5.36885, 0.0, 23.200635], [12.453782, 1.4945, 17.457061], [11.139521, 1.4945, 23.034229], [9.332743, 0.0, 15.307619], [8.018482, 0.0, 20.884787], [6.704221, 0.0, 26.461955], [3.140054, 1.4945, 15.21126], [13.926793, 1.4945, 20.788428], [12.612532, 1.4945, 26.365596]]}, "structure_after_relaxing_A": {"symbols": ["O", "O", "O", "O", "O", "O", "O", "O", "O", "O", "O", "O", "O", "O", "O", "O", "O", "O", "O", "O", "O", "O", "O", "O", "O", "O", "O", "O", "O", "O", "Al", "Al", "Al", "Al", "Al", "Al", "Al", "Al", "Al", "Al", "Al", "Al", "Al", "Ga", "Ga", "Ga", "Al", "Al", "Ga", "Ga", "O", "O", "O", "O", "O", "O", "O", "O", "O", "O", "O", "O", "O", "O", "O", "O", "O", "O", "O", "O", "O", "O", "O", "O", "O", "O", "O", "O", "O", "O", "In", "In", "Al", "Al", "Al", "Al", "Al", "Al", "Al", "Al", "Al", "Al", "Al", "Al", "Al", "Al", "Al", "Ga", "Ga", "Ga"], "cell": [[12.101, 0.0, 0.0], [0.0, 2.989, 0.0], [5.31388, 0.0, 27.567475]], "positions": [[1.747383, 0.0, 0.588902], [12.421884, 0.0, 6.042854], [11.021838, 0.0, 11.503475], [7.844508, 1.4945, 0.642226], [6.475356, 1.4945, 6.075223], [5.107249, 1.4945, 11.536211], [5.706504, 0.0, 1.392958], [4.32626, 0.0, 6.884164], [2.953619, 0.0, 12.350825], [11.686724, 1.4945, 1.422818], [10.271102, 1.4945, 6.857041], [8.878995, 1.4945, 12.327608], [9.42191, 0.0, 2.351308], [8.02495, 0.0, 7.803438], [6.659689, 0.0, 13.310167], [3.273202, 1.4945, 2.353606], [1.867381, 1.4945, 7.813297], [12.578433, 1.4945, 13.272839], [1.280153, 0.0, 3.096794], [11.975288, 0.0, 8.546029], [7.427164, 1.4945, 3.087317], [6.031858, 1.4945, 8.536169], [4.978304, 0.0, 4.003926], [3.572979, 0.0, 9.465302], [11.128278, 1.4945, 4.042394], [9.729137, 1.4945, 9.492425], [8.978942, 0.0, 4.85679], [7.586854, 0.0, 10.319127], [2.82447, 1.4945, 4.824422], [13.534507, 1.4945, 10.281797], [7.567724, 0.0, 1.750535], [6.183886, 0.0, 7.185369], [4.830354, 0.0, 12.660558], [1.443452, 1.4945, 1.707325], [12.132548, 1.4945, 7.160032], [10.737134, 1.4945, 12.62907], [3.119203, 0.0, 3.712352], [13.816352, 0.0, 9.164098], [9.270036, 1.4945, 3.741581], [7.867691, 1.4945, 9.189434], [10.771288, 0.0, 1.141049], [9.354694, 0.0, 6.576875], [7.964866, 0.0, 12.049707], [4.663885, 1.4945, 1.091214], [3.290674, 1.4945, 6.589707], [14.005678, 1.4945, 12.050208], [12.046132, 0.0, 4.32277], [10.64498, 0.0, 9.783069], [6.009152, 1.4945, 4.309937], [4.612119, 1.4945, 9.774048], [9.710107, 0.0, 17.028921], [8.420995, 0.0, 22.61431], [3.837323, 1.4945, 16.853402], [14.605055, 1.4945, 22.446937], [13.366908, 0.0, 17.722478], [12.044349, 0.0, 23.298823], [7.594039, 1.4945, 17.883754], [6.282954, 1.4945, 23.467781], [5.46356, 0.0, 18.954889], [16.234473, 0.0, 24.50903], [11.232303, 1.4945, 18.786311], [9.930269, 1.4945, 24.371542], [10.584545, 0.0, 14.015409], [9.268455, 0.0, 19.568545], [7.972354, 0.0, 25.151895], [4.677111, 1.4945, 14.004788], [15.453656, 1.4945, 19.739278], [14.124847, 1.4945, 25.337721], [14.262672, 0.0, 14.919595], [12.933736, 0.0, 20.438072], [11.668198, 0.0, 26.047774], [8.387726, 1.4945, 15.015192], [7.12048, 1.4945, 20.623563], [5.785624, 1.4945, 26.170145], [6.278369, 0.0, 15.865945], [4.999102, 0.0, 21.468407], [15.739349, 0.0, 26.989848], [12.099085, 1.4945, 15.75117], [10.802935, 1.4945, 21.29943], [9.542231, 1.4945, 26.872954], [15.475853, 0.0, 18.20783], [14.13426, 0.0, 23.790801], [9.41717, 1.4945, 18.178316], [8.110081, 1.4945, 23.757928], [12.405988, 0.0, 14.634907], [11.077712, 0.0, 20.159046], [9.8066, 0.0, 25.736961], [6.518677, 1.4945, 14.727973], [5.267783, 1.4945, 20.343885], [16.036266, 1.4945, 25.876098], [6.674739, 0.0, 17.607308], [5.36885, 0.0, 23.200635], [12.463049, 1.4945, 17.468804], [11.139521, 1.4945, 23.034229], [9.299473, 0.0, 15.300343], [8.018482, 0.0, 20.884787], [6.689256, 0.0, 26.429147], [3.207475, 1.4945, 15.156546], [13.926793, 1.4945, 20.788428], [12.647758, 1.4945, 26.472855]]}}, "run_times": ["r²SCAN relaxation of a strained layer in the DFT code, 2 runs (20 atoms): 15 to 25 s each on 16 vCPUs (AMD EPYC).", "r²SCAN bands and permittivity of a strained layer in the DFT code, 2 runs (20 atoms): 42 to 146 s each on 16 vCPUs (AMD EPYC, Intel Xeon).", "r²SCAN, HSE06, dielectric-dependent hybrid and spin–orbit levels of a strained layer in the DFT code, 2 runs (20 atoms): 57 to 78 s each on 16 vCPUs (AMD EPYC).", "r²SCAN relaxation of the superlattice (100 atoms): 50 s on 16 vCPUs (AMD EPYC)."]}